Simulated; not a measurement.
{"material": "amorphous Si₇₁C₂₃O₆ at 2.424 g/cm³", "nominal_atomic_percent": {"C": 23.0, "O": 6.0, "Si": 71.0}, "how_its_cells_were_made": "Learned potentials (NEPs) cooled 6 melts of about 100 atoms (starting temperature 3100 to 3600 K) at 6.8 to 120 K/ps, at the stated density. Of several coolings of each, the amorphous one of lowest energy was annealed by the learned potential PET-MAD. The amorphous ones were 6 from the NEP fitted to PBEsol. VASP, in r²SCAN+rVV10 without spin, then relaxed each glass's atoms at 0 K. Springs hindered gas molecules from forming while it was hot, and O from bonding to C or H. The density is an input. So fast a quench leaves far more dangling bonds than a real film has, and the composition may really crystallise or unmix.", "cell": "Number 4 of 6. One cell's values scatter about the glass's.", "atoms_in_the_cell": {"C": 23, "O": 6, "Si": 71}, "structure": {"method": "A learned potential's quench, last relaxed in r²SCAN+rVV10 by our DFT code.", "cubic_cell_side_angstrom": 11.747, "positions_angstrom": {"C": [[8.23, 8.98, 9.71], [7.85, 1.15, 5.1], [10.54, 10.31, 1.52], [9.5, 1.21, 2.59], [8.67, 3.82, 6.61], [11.56, 3.57, 2.46], [10.24, 6.54, 2.61], [0.64, 0.38, 2.9], [1.48, 11.73, 5.77], [10.29, 10.91, 4.7], [10.81, 10.68, 10.37], [8.38, 11.35, 0.14], [6.92, 2.12, 1.35], [9.03, 6.5, 7.86], [8.76, 3.8, 3.57], [10.79, 2.0, 5.12], [11.19, 0.14, 7.72], [9.26, 3.93, 0.62], [0.38, 4.21, 11.05], [11.29, 1.41, 0.36], [8.14, 6.45, 4.8], [0.55, 8.95, 3.56], [10.95, 5.11, 5.28]], "O": [[8.55, 0.03, 9.0], [1.35, 9.88, 9.02], [1.27, 10.86, 0.39], [2.5, 1.34, 0.86], [10.79, 8.84, 8.32], [8.86, 9.1, 6.7]], "Si": [[6.9, 3.96, 7.31], [4.8, 10.8, 8.88], [6.28, 5.12, 10.89], [2.78, 6.59, 11.29], [5.57, 6.85, 9.38], [8.79, 9.74, 1.17], [2.17, 9.96, 6.11], [11.54, 3.43, 6.04], [11.06, 3.28, 0.61], [7.09, 6.24, 7.78], [8.35, 4.05, 10.67], [8.49, 2.74, 2.03], [2.17, 4.33, 0.06], [8.2, 7.94, 11.54], [11.16, 1.83, 3.28], [3.22, 6.95, 8.92], [1.68, 4.06, 2.46], [2.46, 1.08, 6.98], [2.37, 9.47, 3.8], [3.63, 2.34, 0.15], [0.44, 3.8, 9.14], [9.91, 9.22, 5.4], [2.14, 0.31, 4.03], [10.42, 4.78, 3.45], [0.29, 7.38, 2.49], [7.39, 5.03, 3.78], [9.28, 5.57, 6.12], [4.95, 2.81, 4.05], [5.96, 5.26, 1.55], [5.37, 2.98, 1.73], [6.28, 9.07, 9.73], [8.76, 0.05, 4.0], [0.37, 8.49, 5.46], [7.61, 9.75, 3.2], [10.02, 3.27, 7.82], [8.91, 10.7, 10.23], [5.22, 1.06, 10.44], [6.75, 0.52, 0.52], [9.54, 5.96, 0.85], [2.71, 2.63, 4.01], [8.89, 2.63, 5.12], [0.76, 7.68, 0.15], [11.26, 0.79, 10.41], [11.36, 10.52, 3.17], [4.82, 10.98, 4.16], [9.81, 1.06, 8.64], [11.32, 0.3, 5.85], [0.84, 1.31, 8.64], [3.75, 7.72, 3.16], [1.08, 0.59, 1.12], [11.69, 9.91, 0.08], [4.52, 7.06, 1.07], [5.94, 8.74, 0.3], [9.9, 0.3, 1.08], [11.52, 10.26, 8.75], [5.64, 4.61, 5.35], [0.76, 6.18, 5.63], [11.24, 5.93, 10.98], [6.07, 1.01, 5.1], [5.76, 10.53, 1.87], [9.75, 5.33, 9.21], [2.79, 9.39, 8.36], [2.14, 3.29, 6.22], [6.46, 3.02, 9.6], [9.22, 8.36, 8.16], [5.65, 8.74, 4.31], [9.12, 7.65, 3.78], [1.98, 6.1, 3.59], [6.49, 6.91, 5.62], [1.86, 5.23, 7.62], [4.56, 11.73, 6.66]]}}, "density": {"method": "It's an input.", "g_per_cm3": 2.42}, "pressure": {"method": "The static pressure at that density, in r²SCAN+rVV10 by our DFT code.", "known_error": "It was within 1.5 GPa of VASP's in 19 films. It depends on the quench, and isn't a prediction of a deposited film's stress.", "gpa": -3.9}, "thermal_conductivity": {"method": "Calculated by the harmonic theory of Allen and Feldman, in r²SCAN+rVV10 without spin, by our plane-wave PAW DFT code. That relaxed the cell's atoms again at its volume, to 0.003 eV/Å, and found its force constants by perturbation theory, at 500 eV and the k-point (¼, ¼, ¼). They were interpolated to 4×4×4 wavevectors. The long-ranged forces of the Born charges are left out in this cell, where the filled and empty levels at that k-point, which may be a defect's, lie within 0.5 eV, and the levels there are smeared by 0.05 eV. A mode's diffusivity sums its couplings to the others by the heat flux, and we gave that sum's delta function a Gaussian's standard deviation of 1.3 meV, which is four spacings of the lower half of the modes. The modes have Bose–Einstein statistics, and the structure is frozen at every temperature. Anharmonicity, the long free paths of sound waves, any electrons' heat and a film's interfaces are left out.", "known_error": "It failed its check, and can read far too low. For 17 films of silicon nitride, silicon and carbon at room temperature, it gave a median 0.7 of the measured value, and 0.4 to 1.0 for eight in ten. It told them apart no better than one constant does. Hydrogenated silicon came out at a third of the measured value, and a bulk diamond-like carbon at under a tenth. Three carbon films read 0.8 to 1.5 at room temperature, and 0.4 to 0.9 at 100 K.", "cautions": ["Some of these results are doubtful; see the notes after them."], "at_300_k_w_per_m_k": 0.739, "along_x_y_and_z_at_300_k_w_per_m_k": [0.584, 0.815, 0.818], "by_temperature_w_per_m_k": {"100 K": 0.392, "150 K": 0.547, "200 K": 0.642, "250 K": 0.701, "300 K": 0.739, "400 K": 0.783, "500 K": 0.805, "600 K": 0.819}, "notes_on_the_results": {"cautions": ["In this cell, halving or doubling the Gaussian changes the value at 100 K by 17%."]}}, "run_times": ["r²SCAN+rVV10 relaxation, perturbation theory and Allen–Feldman sums in our DFT code (100 atoms): 563 s on 16 vCPUs (AMD EPYC)."]}